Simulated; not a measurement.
{"formula": "Y2Sc6Zr", "space_group": "P6/mmm", "property": "Bader charges", "method": {"name": "r²SCAN, with Bader's analysis of the density", "program": "our DFT code", "known_error": "In our tests on over 100 crystals, our DFT code's and VASP's mean charges of an element differed by 0.01 e in the median, and by about 0.3 e at most, in perchlorates, where our DFT code's match a calculation with all the electrons."}, "notes": ["A Bader charge is not an oxidation state: in a salt it's usually smaller, and in an alloy it also counts how the atoms share the space.", "Our own script averages the atoms' charges, and gives any maximum of the density on a bond between two like atoms of a non-metal or metalloid to those atoms.", "Electrons between the atoms, as in an electride, count as an atom's unless the density has a maximum there."], "caution": "The crystal's structure or ground state is in some doubt; see the notes after the results.", "structure": {"cell": {"a": 9.14, "c": 3.25}, "sites": [["Y", "2c", "1/3", "2/3", 0], ["Sc", "6k", 0.3241, 0, 0.5], ["Zr", "1a", 0, 0, 0]], "relaxed_in": "r²SCAN", "starting_structure": "a calculated one from the Alexandria database"}, "values": {"mean_charges_e": {"Y": 0.52, "Sc": 0.17, "Zr": -2.05}, "mean_basin_volumes_Å3": {"Y": 25.1, "Sc": 23.6, "Zr": 43.1}}, "ground_state": {"method": "r²SCAN", "program": "our DFT code", "energy_above_hull_meV_per_atom": 91, "magnetic_order": "antiferromagnetic", "kind_of_order_is_decided_in_this_method": false}, "notes_on_the_results": {"notes": ["The remaining notes are on the crystal's structure and ground state.", "The magnetic order is undecided, since the lowest states are too close to rank with confidence. DFT often gives a metal weak moments that the real one lacks, so this one's may not be real.", "In its magnetic order, a distortion strains the crystal by up to 0.7%, which is averaged out in the structure that is given."]}, "run_times": {"this_property": ["Our DFT code, r²SCAN single point with Bader charges, 2 runs (18 atoms, 270 k-points, spin-polarised): 1.7 min each on 16 vCPUs."]}}